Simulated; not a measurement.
{"formula": "TlBa2LaF8", "space_group": "I-4m2", "property": "refractive index and optical absorption", "method": {"name": "r²SCAN by independent particles, moved to HSE06's gap, without excitons, local fields, phonons or spin–orbit coupling", "program": "dft", "known_error": "In our tests on 54 crystals with direct gaps over 1.2 eV, it missed the refractive index measured below the gap by 3% on average, while Abbe numbers were about a quarter too high, and absorption near the edge was often only half the measured."}, "notes": ["If p, d or f levels of Tl form a band edge, spin–orbit coupling mixes them, which can brighten a weak or forbidden transition, though not one that parity forbids. r²SCAN misplaces the f levels of La, so the transitions from or to them are unreliable.", "The onsets share the error of HSE06's gap. In our tests on ten halides of Tl or Pb, HSE06 without spin–orbit coupling missed the measured gap by 0.3 eV on average, either way.", "In our tests on five halides of Tl or Pb, HSE06's gap with the coupling was 0.4 to 1.0 eV narrower than the measured one.", "Coordinates of k are in the reciprocal axes of the conventional cell.", "The remaining notes are on the crystal's structure and ground state.", "Without spin–orbit coupling, the gap in r²SCAN of a halide of Tl or Pb is typically about 10% too narrow.", "With spin–orbit coupling a gap in r²SCAN is usually too narrow, so it needn't be nearer the real one than the gap without."], "caution": "Some of these results are doubtful; see the notes after them.", "values": {"refractive_index_at_long_wavelengths": 1.6, "electronic_permittivity": 2.57, "refractive_index_at_589_nm": 1.62, "birefringence_at_long_wavelengths": 0.001, "birefringence_at_589_nm": 0.002, "abbe_number": 53, "onset_of_direct_absorption_at_1_per_μm_eV": 6.31, "onset_above_band_gap_eV": 0.17, "onset_of_direct_absorption_at_10_per_μm_eV": 6.31, "direct_absorption_at_589_nm_per_μm": 0, "efficiency_of_an_ideal_solar_cell_0.5_μm_thick_by_direct_absorption_percent": 0.0}, "structure": {"cell": {"a": 6.082, "c": 12.374}, "sites": [["Tl", "2a", 0, 0, 0], ["Ba", "2b", 0, 0, 0.5], ["Ba", "2c", 0, 0.5, 0.25], ["La", "2d", 0, 0.5, 0.75], ["F", "16j", 0.2255, 0.2563, 0.637]], "relaxed_in": "r²SCAN", "starting_structure": "a calculated one from the Alexandria database"}, "ground_state": {"method": "r²SCAN", "program": "dft", "energy_above_hull_meV_per_atom": 32, "magnetic_order": "none"}, "notes_on_the_results": {"notes": ["Every transition is moved up by 0.86 eV, which makes the least direct gap 6.31 eV, as in HSE06. The band gap in HSE06 is 6.15 eV, and without phonons nothing is absorbed between the two.", "The transition across r²SCAN's least direct gap, at the zone-boundary point k = (0.5, 0, 0.5), is weak: its Kane energy 2|p|²/m is 0.96 eV, as a mean over polarisations (1.4 across c and 0.07 along c). The first transition at that point whose mean Kane energy is 1 eV or more lies 0.99 eV higher. But absorption is strong just above that gap, so the transition across the least direct gap doesn't describe the edge.", "The polarisations' onsets lie close together: their spread, from where one reaches 1 per μm to where all do, is 0.04 eV.", "Up to 13 eV, the mean ε₂, smoothed by 0.1 eV, has 5 peaks, of which the lowest in energy and the most prominent are 1.1 at 6.4 eV, 1.5 at 7.3 eV, 1.9 at 10.0 eV and 3.0 at 12.1 eV.", "Spin–orbit coupling, which is left out, narrows the least direct gap by 0.24 eV, and may move the onsets by as much."]}, "run_times": {"this_property": ["HSE06 single point with band energies (12 atoms, 3×3×3 k-mesh, bands at 5 k-points): 18 s on 16 vCPUs (Intel Xeon).", "r²SCAN single point with independent-particle optics (12 atoms, 75 k-points, 117 bands, k·p interpolation between the k-points): 41 s on 4 vCPUs (Intel Xeon).", "r²SCAN single point with independent-particle optics (12 atoms, 75 k-points, 1 k-point for the optics, 49 empty bands): 17 s on 4 vCPUs (Intel Xeon).", "Together these used 8.7 vCPU-minutes."]}}